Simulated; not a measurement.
{"step": "CH2C(C)O* → CH2CO* + C*", "face": "Rh(111)", "about": "Part of a network of reactions for the thermal atomic layer deposition of Rh on itself. The slab was cut from the crystal at rev-vdW-DF2's lattice (a = 3.811 Å), and is 6.6 Å thick, with its lowest 50% of atoms held. In rev-vdW-DF2's tests of this slab with Cl, CO and an adatom, a finer k-mesh than the energies' moved an energy of adsorption by up to 0.01 eV (0.6%), a wider cell (where the site was the same) by 0.04 eV (2.1%), and more held layers by 0.06 eV (3.0%), where the percentages are of those energies' mean size. The clean slab has no moment in rev-vdW-DF2, but r²SCAN+rVV10 has a magnetic state that is 3 meV an atom lower, which isn't used.", "method": "Plane-wave PAW DFT in our DFT code. rev-vdW-DF2 made the structures and vibrations, from starts that learned potentials proposed, and r²SCAN+rVV10, optB88-vdW and RPBE are single points on those structures. optB88-vdW is close kin to rev-vdW-DF2, so their agreement shows little, and RPBE has no dispersion, so it binds large fragments too weakly. A star marks what is adsorbed. Each fragment is alone in its cell on a clean face, where a film that grows is crowded and rough. Energies are electronic, with no zero-point energy unless they say so. The slab is Rh64, with its lowest 32 atoms held, in a cell of 1.01 nm² by 22.5 Å, with a dipole correction. Its k-mesh is 2×2 shifted for structures and 3×3 shifted for energies, which are extrapolated from a Gaussian smearing of 0.2 eV. Each energy had a search for lower electronic states. rev-vdW-DF2's also tested for a magnet, and the other methods have spin only where it found one. Wavenumbers are with the slab held still, so by the reduced mass the stretch of a bond to one of its atoms is too low, by up to about half where that atom is much the lighter. Reactants and products are each at their lowest found, and apart, from runs that aren't among those timed here. Atoms count as bonded within 1.22 times the sum of their covalent radii plus 0.1 Å, and hollows of different stacking aren't told apart.", "search": "The learned potential PET-MAD began 18 scans and 40 guesses with the bonds half made, and refined the lowest, which it also tried at 24 other places. Another learned potential climbed from 32 copies of the lowest tops. DFT tried 2 of the lowest paths, and a lower one may exist. Moves between sites and conformers are taken to be faster than the step. One calculator jumped between all these structures, which is the likely cause of any warning on its trajectory's energy.", "known_errors": ["Against 15 barriers of small molecules on Ru, Rh, Ir and NiAl, derived from measurements (three are those of functionals that match molecular beams, one of them RPBE), the mean absolute error was 0.41 eV (46% of the mean size) in rev-vdW-DF2, 0.50 (55%) in r²SCAN+rVV10, 0.35 (39%) in optB88-vdW and 0.16 (18%) in RPBE. On average rev-vdW-DF2 put the 7 from the gas 0.56 eV (77%) too low, the 5 splittings on the surface 0.29 eV (31%) too low and the 3 recombinations 0.28 eV (22%) too high. In rev-vdW-DF2, 29 differences between them of over 0.2 eV (0.87 on average) were 58% off, and 86% had the right sign. So rev-vdW-DF2 missed our pass mark (0.2 eV and 25%, with differences under 50% off and 85% right in sign). RPBE met it. Trends between faces are barely tested. No measured case had a halogen, a precursor or a large ligand, or was on Mo or a silicide.", "A random 162 steps were searched again on PET-MAD alone, about three times as hard and from another seed. In rev-vdW-DF2 its top was over 0.1 eV lower (about 14% of a typical barrier) in 24, and that much higher in 11. Only 10 of the lower ones were converged saddles that lead to the products, and those were at most 0.5 eV lower.", "As a test of the program alone, VASP made r²SCAN+rVV10 single points on the same structures for 1099 steps of smaller fragments without spin. Its barriers differed from our DFT code's by a mean 0.004 eV (0.6% of their mean size), and by at most 0.03."], "outcome": "The top is a saddle that was converged on DFT's forces, with a negative curvature along its mode. DFT relaxations from its two sides gave the structures before and after it. Those could stop at 0.05 eV/Å, so either may be a shelf and no true minimum.", "top_above_the_reactants_eV": {"rev-vdW-DF2": 0.55, "r²SCAN+rVV10": 0.65, "optB88-vdW": 0.54, "RPBE": 0.39, "range": "0.26 eV, 49% of their mean size (0.11 eV without RPBE)"}, "reaction_energy_eV": {"rev-vdW-DF2": -0.29, "r²SCAN+rVV10": -0.39, "optB88-vdW": -0.27, "RPBE": -0.27, "range": "0.12 eV, 39% of their mean size (0.12 eV without RPBE)", "signs": "agree"}, "rates": {"about": "By transition-state theory, at kT/h over the highest in free energy of the top and the two sides, with no tunnelling, diffusion or count of equivalent paths. Where two fragments meet, a constant is per site, and is to be multiplied by both coverages. The adsorbate's atoms vibrate harmonically on a rigid slab, with imaginary modes and those under 50 cm⁻¹ raised to that, which understates the entropy of what is loosely bound.", "°C": [200, 300, 400], "forward": {"rev-vdW-DF2_zero_point_change_to_the_top_eV": -0.08, "rev-vdW-DF2_prefactor_over_the_top_at_300_°C_per_s": "2.9e+13", "log10_rate_constant_per_s": {"rev-vdW-DF2": [8.3, 9.3, 10.0], "r²SCAN+rVV10": [7.3, 8.5, 9.3], "optB88-vdW": [8.5, 9.4, 10.1], "RPBE": [10.1, 10.8, 11.2], "range": [2.8, 2.3, 1.9], "range_without_RPBE": [1.2, 0.9, 0.8]}}, "backward": {"rev-vdW-DF2_zero_point_change_to_the_top_eV": -0.03, "rev-vdW-DF2_prefactor_over_the_top_at_300_°C_per_s": "1.5e+13", "log10_rate_constant_per_s": {"rev-vdW-DF2": [4.4, 6.0, 7.1], "r²SCAN+rVV10": [2.4, 4.3, 5.7], "optB88-vdW": [4.8, 6.3, 7.4], "RPBE": [6.4, 7.7, 8.5], "range": [4.0, 3.4, 2.8], "range_without_RPBE": [2.4, 2.0, 1.7]}}}, "in_rev-vdW-DF2": {"apart": {"CH2C(C)O*": "C to 3 Rh; C to 1 Rh (×2); O to 1 Rh", "CH2CO*": "C to 1 Rh; C to 3 Rh; O to 1 Rh", "C*": "C to 3 Rh"}, "along_the_path": {"before": {"eV_against_the_top_on_the_structures_mesh": -0.49, "parting_C1–C2_Å": 1.51, "bonded": "C to 3 Rh; C to 1 Rh"}, "top": {"eV_against_the_top_on_the_structures_mesh": 0.0, "parting_C1–C2_Å": 1.99, "bonded": "C to 3 Rh; C to 1 Rh (×2)"}, "after": {"eV_against_the_top_on_the_structures_mesh": -0.61, "parting_C1–C2_Å": 3.83, "bonded": "C to 3 Rh; C to 1 Rh (×2)"}}, "at_the_top": {"bonds_to_the_slab_Å": {"C1–Rh(s)": [1.9, 1.91, 1.97], "C2–Rh(s)": [2.22], "C3–Rh(s)": [2.1]}, "own_bonds_Å": {"C2–C3": 1.48, "C3–H4": 1.1, "C3–H5": 1.1, "C2–O6": 1.2}, "bader_charge_e": -0.48, "bader_charges_e": {"C1": -0.4, "C2": 0.94, "C3": -0.1, "H4": 0.06, "H5": 0.07, "O6": -1.05}, "work_function_eV": {"clean": 5.43, "with_it": 5.5}, "d_band_centre_of_the_bonded_atoms_when_clean_eV": -1.77, "largest_move_of_a_slab_atom_Å": 0.13, "wavenumbers_cm-1": "301i 96 123 207 254 364 461 527 549 566 595 888 958 1009 1330 1729 2944 3016", "structure_Å": "C1 0.00 0.00 1.10; C2 1.64 -0.25 2.20; C3 2.36 1.04 2.14; H4 3.30 0.96 2.71; H5 1.74 1.87 2.52; O6 1.61 -1.13 3.01; Rh(s) -1.36 -0.87 0.10; Rh(s) 0.01 1.58 0.05; Rh(s) 1.44 -0.88 0.09; Rh(s) 2.76 1.49 0.13"}}, "run_times": ["a search for a fragment's poses with the learned potential PET-MAD (70 atoms): 225 s on 16 vCPUs (AMD EPYC).", "a search for a step's saddles with the learned potential PET-MAD (70 atoms): 846 s on 16 vCPUs (AMD EPYC).", "rev-vdW-DF2 search for a saddle and its ends in our DFT code, with the learned potential PET-MAD choosing the steps (70 atoms): 428 s on 16 vCPUs (AMD EPYC).", "rev-vdW-DF2 relaxation of a slab in our DFT code (64 atoms): 27 s on 16 vCPUs (AMD EPYC).", "rev-vdW-DF2 single point on a slab in our DFT code, with a search for lower electronic states, 3 runs (64 to 70 atoms): 21 to 380 s each on 16 vCPUs (AMD EPYC, Intel Xeon).", "r²SCAN+rVV10 single point on a slab in our DFT code, with a search for lower electronic states, 2 runs (64 to 70 atoms): 103 to 139 s each on 16 vCPUs (AMD EPYC).", "optB88-vdW single point on a slab in our DFT code, with a search for lower electronic states, 2 runs (64 to 70 atoms): 43 to 46 s each on 16 vCPUs (AMD EPYC).", "RPBE single point on a slab in our DFT code, with a search for lower electronic states, 2 runs (64 to 70 atoms): 26 to 32 s each on 16 vCPUs (AMD EPYC).", "searches for saddles and their ends with a learned potential, and not DFT (70 atoms): 28 s on one shared H100.", "rev-vdW-DF2 force constants of an adsorbate by finite differences in our DFT code (70 atoms): 577 s on 16 vCPUs (AMD EPYC)."]}